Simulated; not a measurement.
{"title": "A matched pair for the selective deposition of Mo: MoCl₅, with Hacac as the inhibitor, on Cu(111) and on SiO₂", "precursor": "MoCl₅ [molybdenum pentachloride]", "inhibitor": "Hacac [acetylacetone (enol)]", "co-reactant": "H₂ [hydrogen]", "series": ["Selective deposition: MoCl₅ [molybdenum pentachloride], after Hacac [acetylacetone (enol)], on two surfaces. The first is each member in turn, and the second is amorphous SiO₂ with 4.1 OH per nm²", "Selective deposition: each precursor, after Hacac [acetylacetone (enol)], on two surfaces. The first is bare Cu(111), and the second is amorphous SiO₂ with 4.1 OH per nm²", "Selective deposition: MoCl₅ [molybdenum pentachloride], after each inhibitor, on two surfaces. The first is bare Cu(111), and the second is amorphous SiO₂ with 4.1 OH per nm²"], "method": "Plane-wave PAW DFT, on periodic slabs. Learned potentials quenched any glass and proposed the poses and paths, and r²SCAN+rVV10 refined the lowest, so it gives the structures, bond lengths and charges. The other functionals' energies are single points on those structures, with hybrids only where the slab has a gap. A lower pose or path may exist, and only a few sorts of first reaction were searched. On a layer those were up to three sorts at what is left of the surface, and one attack on the inhibitor.", "known_errors": "Such calculations failed our test of whether they predict a measured selectivity. A kinetic rule, which we fixed beforehand, turned their energies into a call of growth on one surface, on the other, or with no selectivity. It was right for 22 of 50 published cases (44%), where always saying “no selectivity” is right for 25. Of the 25 selective cases it got 6 and had 3 backwards, and it called 9 of the other 25 selective. Where all the functionals agreed it was right for 19 of 38. On 24 further cases it got 11, as does that same guess. This tests the slabs, the energies and that rule together, and says nothing of any one energy's accuracy. The simpler comparisons of rates that are given here weren't tested themselves, and neither they nor the methods' agreement should be read as a forecast of whether or where a film grows. Each surface is one small, ideal patch, which is taken to stay as it is. A rate is that of the most reactive site that was found, however scarce, so a face with few such sites can seem as reactive as one with many. Steps, grain boundaries, dirt, later reactions, the precursor's decomposition in the gas and the growth of nuclei are left out, so a ratio of first steps' rates isn't a film's selectivity. This method's transition states missed our check against measurements: r²SCAN+rVV10 put 18 of 19, mostly of small molecules on silicon and metals, lower against the gas than experiments do, and was off by 0.38 eV on average (76% of their mean size, or 3.7 decades in a rate at 250 °C), and rev-vdW-DF2 by 0.30 eV (59%). A second check judged r²SCAN+rVV10's mean errors by pass marks that we fixed beforehand. Its measurements are mostly of small molecules, and its desorptions mostly of weakly bound ones, near 200 K. The 55 free-energy barriers to desorption from metals were 22% off, mostly too high, which passes, but is no better than guessing one value for all (rev-vdW-DF2 was 30% off, mostly too low, and misses). Without Au and Ag r²SCAN+rVV10's error is 32%, which would miss. The 31 on bare oxides and graphite were 18% off, which passes (rev-vdW-DF2 was 29% off, and misses). The 20 prefactors of desorption were 1.5 decades off, mostly too high, which only just passes, but is no better than guessing one value for all. The 16 free-energy barriers to a first reaction on metals were 26% off, mostly too low, which misses (rev-vdW-DF2 was 26% off, mostly too low, and misses). The 14 free-energy barriers to a layer's decomposition on metals were 51% off, mostly too high, which misses, and is no better than guessing one value for all (rev-vdW-DF2 was 50% off, and misses). The worst was four times too high, in a perfect layer that left its fragments no free site, and 3 more layers gave no value. The 10 chances that a precursor reacts at a collision were 4.2 decades off, too high in 8, which misses, and is no better than guessing one value for all (rev-vdW-DF2 was 4.0 decades off, too high in 8, and misses). About half of those references are our estimates from the dose that saturates a face, whereas the calculation is for its best site. The 12 chances that H₂ or CH₄ reacts at a collision with a metal were 1.6 decades off, too high in 12, which passes (rev-vdW-DF2 was 1.0 decades off, too high in 10, and passes). The 43 full layers' densities were 27% off, which misses. On metals the outcome was right for 42 of 43 molecules that react on heating, and 18 of 27 that leave whole, which misses. Another 5 of its slowest cases hadn't ended. No rate was checked for a precursor of Mo, Ru or Hf, on a native oxide, or for any precursor on a layer. The SiO₂ slab isn't in its lowest form. The values here count from the slab as it was prepared, unless they say otherwise.", "definitions": "Energies are electronic ones, in eV, with no zero-point term. A binding energy, a top and a reaction energy count from the surface and the molecule apart, and are negative where they lie lower. A reaction's top is its highest saddle, or what stands in for one, and its products may lie higher still. Its barrier is that top above the whole molecule's bound state, as it's given. No barrier was searched between that state and the gas or a path's start, so the desorption barrier is taken as the binding's size. A reaction's values are those of the site where its path was followed, and its product may lie lower at another. A table of the fastest reaction's rates takes each method's own fastest at each temperature. But on a layer each reaction's way in from the gas was followed too, and gives the top where it's the harder step. A layer's loss counts from the intact layer, with any co-reactant apart. It's that of one of the better-held molecules, so a weaker one may go sooner, and the last ones later. A method that has no value for it is given r²SCAN+rVV10's in the fates. Those and the uptakes are a freshly dosed layer's, before any co-reactant. A star marks what is bound to the surface, and ·H a molecule or ligand that has taken up a hydrogen.", "rates": {"about": "Rates are by transition-state theory, from each named method's energies on r²SCAN+rVV10's structures, with a value for each temperature. The spread is the range of the methods' logarithms. rev-vdW-DF2 and optB88-vdW are close kin, so their agreement shows little. Gases are ideal, with their translation, rigid rotation, symmetry number and spin. Calculated vibrations are r²SCAN+rVV10's harmonic ones, of the whole molecule and of the surface's light atoms that it engages. A small imaginary one counts as real, and any under 50 cm⁻¹ is raised to that. Vibrations from the clean face are r²SCAN+rVV10's harmonic ones for the same sort of state without the inhibitor, so they leave out any entropy that crowding takes. Estimated vibrations come from a rule of ours, which turns a gas's rigid motions into soft vibrations and is fitted to calculated ones, so their prefactors are only typical ones. On 919 calculated states, most of them outside that fit, it misses the free energy's thermal part by 12% on average (about 13-fold in a rate at 280 °C), and by far more with bulky ligands, so it's shifted to match a like calculated state where there is one. Every site is taken to cover 0.2 nm², to match the calculated one, to ignore its neighbours and to trap each molecule that strikes it while it's empty. Desorption follows from that by detailed balance. “At once” marks a constant over kT/h, about 10¹³ s⁻¹, where this theory fails and no spread is given. A reaction's rate is how fast an unreacted site is converted for good, if that were its only reaction. A product can fall back until its by-product leaves, or until a further step uses it up, which is assumed to take a second. Only the time that a site spends unreacted is counted, so a rate can exceed that step's. A layer's group that leaves as a molecule counts as lost only once it's in the gas. An H atom that splits off an arriving molecule on a metal is assumed not to return. The rate includes the wait for a molecule, so it can't exceed the collisions, and methods that all reach that limit may still differ on the barrier. Tunnelling, other conformers and a weakly bound molecule's free gliding are left out, so the spread isn't the whole error. These are single steps on an ideal face, and not rates of growth.", "celsius": [250, 400, 550], "pressures_Pa": {"precursor": 10, "inhibitor": 100, "co-reactant": 100}}, "surfaces": {"Cu(111)": {"is": "bare Cu(111)", "work_function_eV": {"r²SCAN+rVV10": 4.93}}, "SiO₂": {"is": "amorphous SiO₂ with 4.1 OH per nm²", "note": "This is one patch of 1.5 nm² of one glass, whose sites differ from each other and from other patches'. It has strained small rings, and hollows about 5 Å deep.", "slab's_band_edges_from_the_vacuum_eV": {"r²SCAN+rVV10": {"highest_filled": -8.15, "lowest_empty": -1.93}, "HSE06-D3(BJ)": {"highest_filled": -9.09, "lowest_empty": -1.75}}}}, "precursor_on_the_clean_surfaces": {"Cu(111)": {"cell": "0.88 nm², 64 atoms before the gas, 4×4 k-points and 510 eV", "whole_molecule": {"held_by": "3 bonds between its Mo and the face's Cu and 6 bonds between its Cl and the face's Cu", "shortest_distances_Å": {"its Mo to the face's Cu": 2.61, "its Cl to the face's Cu": 2.32}, "its_most_stretched_bond": "Mo–Cl, by 14%", "bader_charge_of_the_bound_molecule_e": -1.17, "binding_energy_eV": {"r²SCAN+rVV10": -3.84, "rev-vdW-DF2": -2.63, "optB88-vdW": -2.68, "spread": "1.21 eV (32%)"}, "vibrations": "calculated", "desorption": {"log10_prefactor_per_second_at_400_C": 17.2, "log10_rate_constant_per_second": {"r²SCAN+rVV10": [-18.5, -10.5, -5.5], "rev-vdW-DF2": [-6.9, -1.5, 1.9], "optB88-vdW": [-7.4, -1.9, 1.6], "spread": [11.6, 9.0, 7.4]}}}, "fastest_reaction_by_r²SCAN+rVV10_at_400_C": {"equation": "MoCl₅ → MoCl₄* + Cl*", "doubts": ["Some of these results are doubtful; see the notes after them."], "sort": "scission of its Mo–Cl bond", "lengths_at_its_top_Å": {"Mo–Cl, parting": 3.39}, "bader_charge_of_the_gas's_atoms_at_its_end_e": -1.53, "barrier_eV": {"r²SCAN+rVV10": 0.26, "rev-vdW-DF2": 0.24, "optB88-vdW": 0.24, "spread": "0.02 eV (8%)"}, "top_eV": {"r²SCAN+rVV10": -3.57, "rev-vdW-DF2": -2.39, "optB88-vdW": -2.44, "spread": "1.18 eV (33%)"}, "reaction_energy_eV": {"r²SCAN+rVV10": -4.16, "rev-vdW-DF2": -2.82, "optB88-vdW": -2.86, "spread": "1.34 eV (32%)"}, "vibrations": "calculated", "log10_prefactor_per_second_at_400_C": 12.7, "notes_on_the_results": {"doubts": ["By r²SCAN+rVV10 at 400 °C its product mostly falls back, so its rate rests on the assumed further step, and would be higher if that is quicker, as when its parts move apart on the metal or one of them desorbs."]}}, "log10_rate_of_the_fastest_reaction_per_site_per_second": {"r²SCAN+rVV10": [3.0, 2.3, 1.9], "rev-vdW-DF2": [1.7, 1.3, 1.0], "optB88-vdW": [1.6, 1.2, 1.0], "spread": [1.4, 1.1, 0.9]}}, "SiO₂": {"cell": "1.45 nm², 101 atoms before the gas, 1×1 k-points and 540 eV", "whole_molecule": {"held_by": "1 bond between its Mo and the face's O and 1 hydrogen bond between its Cl and the face's H", "shortest_distances_Å": {"its Mo to the face's O": 2.28, "its Cl to the face's H": 2.11}, "bader_charge_of_the_bound_molecule_e": -0.04, "binding_energy_eV": {"r²SCAN+rVV10": -1.08, "rev-vdW-DF2": -0.9, "optB88-vdW": -1.18, "HSE06-D3(BJ)": -1.15, "spread": "0.28 eV (26%)"}, "vibrations": "calculated", "desorption": {"log10_prefactor_per_second_at_400_C": 17.6, "log10_rate_constant_per_second": {"r²SCAN+rVV10": [8.3, 10.4, 11.7], "rev-vdW-DF2": [10.0, 11.7, 12.8], "optB88-vdW": [7.4, 9.7, 11.1], "HSE06-D3(BJ)": [7.6, 9.9, 11.3], "spread": [2.6, 2.0, 1.7]}}}, "fastest_reaction_by_r²SCAN+rVV10_at_400_C": {"equation": "O–H* + MoCl₅ → O–MoCl₄* + HCl", "doubts": ["Some of these results are doubtful; see the notes after them."], "sort": "exchange of its Cl with the face's O–H", "lengths_at_its_top_Å": {"O–H, parting": 1.83, "H–Cl, forming": 1.31, "Mo–O, forming": 1.96}, "barrier_eV": {"r²SCAN+rVV10": 0.66, "rev-vdW-DF2": 0.6, "optB88-vdW": 0.56, "HSE06-D3(BJ)": 0.64, "spread": "0.10 eV (15%)"}, "top_eV": {"r²SCAN+rVV10": -0.41, "rev-vdW-DF2": -0.31, "optB88-vdW": -0.62, "HSE06-D3(BJ)": -0.51, "spread": "0.31 eV (76%)"}, "reaction_energy_with_the_by_product_in_the_gas_eV": {"r²SCAN+rVV10": -0.2, "rev-vdW-DF2": -0.15, "optB88-vdW": -0.4, "HSE06-D3(BJ)": -0.35, "spread": "0.25 eV (125%)"}, "the_same_with_the_product_settled_to_a_lower_form_which_the_rates_do_not_use_eV": {"r²SCAN+rVV10": -0.67, "rev-vdW-DF2": -0.5, "optB88-vdW": -0.65, "HSE06-D3(BJ)": -0.72, "spread": "0.22 eV (33%)"}, "desorption_barrier_of_the_by_product_eV": {"r²SCAN+rVV10": 0.34, "rev-vdW-DF2": 0.31, "optB88-vdW": 0.4, "HSE06-D3(BJ)": 0.37, "spread": "0.09 eV (26%)"}, "vibrations": "calculated", "log10_prefactor_per_second_at_400_C": 13.3, "notes_on_the_results": {"doubts": ["Another proposed path, which might be lower, came to nothing in DFT."]}}, "log10_rate_of_the_fastest_reaction_per_site_per_second": {"r²SCAN+rVV10": [3.1, 2.3, 1.8], "rev-vdW-DF2": [2.2, 1.6, 1.2], "optB88-vdW": [4.1, 3.7, 3.1], "HSE06-D3(BJ)": [3.8, 3.0, 2.4], "spread": [1.9, 2.1, 1.9]}, "other_reactions": [{"equation": "MoCl₅ → MoCl₄* + Cl*", "no_result": "DFT followed it, but its top, its product or its rate was unsound, so its values are left out. As calculated it wasn't clearly faster than those that are given, though it might be."}]}}, "inhibitor_on_the_clean_surfaces": {"Cu(111)": {"cell": "0.88 nm², 64 atoms before the gas, 4×4 k-points and 540 eV", "whole_molecule": {"held_by": "no bond or hydrogen bond, going by distances", "shortest_distances_Å": {"its O to the face's Cu": 2.33}, "bader_charge_of_the_bound_molecule_e": -0.06, "binding_energy_eV": {"r²SCAN+rVV10": -0.81, "rev-vdW-DF2": -0.54, "optB88-vdW": -0.69, "spread": "0.27 eV (33%)"}, "vibrations": "calculated", "desorption": {"log10_prefactor_per_second_at_400_C": 16.2, "log10_rate_constant_per_second": {"r²SCAN+rVV10": [9.5, 11.0, 11.9], "rev-vdW-DF2": [12.2, 13.1, "at once"], "optB88-vdW": [10.7, 11.9, 12.7], "spread": [2.7, 2.1, null]}}}, "fastest_reaction_by_r²SCAN+rVV10_at_400_C": {"equation": "Hacac → acac* + H*, by O–H scission", "doubts": ["Some of these results are doubtful; see the notes after them."], "sort": "scission of its O–H bond", "lengths_at_its_top_Å": {"O–H, parting": 1.39}, "bader_charge_of_the_gas's_atoms_at_its_end_e": -1.04, "barrier_eV": {"r²SCAN+rVV10": 1.0, "rev-vdW-DF2": 1.08, "optB88-vdW": 1.11, "spread": "0.11 eV (11%)"}, "top_eV": {"r²SCAN+rVV10": 0.19, "rev-vdW-DF2": 0.54, "optB88-vdW": 0.42, "spread": "0.35 eV (184%)"}, "vibrations": "calculated", "log10_prefactor_per_second_at_400_C": 12.9, "notes_on_the_results": {"doubts": ["By r²SCAN+rVV10 at 400 °C its H could return within a second, so its rate holds only if that H is carried off.", "Its reaction energy is that of a lower form of the product, to which no way was calculated."]}}, "log10_rate_of_the_fastest_reaction_per_site_per_second": {"r²SCAN+rVV10": [0.6, 0.8, 1.0], "rev-vdW-DF2": [-2.8, -1.8, -1.1], "optB88-vdW": [-1.6, -0.9, -0.3], "spread": [3.4, 2.6, 2.1]}, "other_reactions": [{"equation": "Hacac → C₅H₇O₂* + H*, by C–H scission", "r²SCAN+rVV10": {"top_eV": 0.07}}]}, "SiO₂": {"cell": "1.45 nm², 101 atoms before the gas, 1×1 k-points and 540 eV", "whole_molecule": {"held_by": "1 hydrogen bond between its O and the face's H", "shortest_distances_Å": {"its O to the face's H": 1.67}, "bader_charge_of_the_bound_molecule_e": 0.05, "binding_energy_eV": {"r²SCAN+rVV10": -1.15, "rev-vdW-DF2": -1.07, "optB88-vdW": -1.32, "HSE06-D3(BJ)": -1.18, "ωB97M-V": -1.15, "spread": "0.25 eV (22%)"}, "vibrations": "calculated", "desorption": {"log10_prefactor_per_second_at_400_C": 17.9, "log10_rate_constant_per_second": {"r²SCAN+rVV10": [7.9, 10.2, 11.5], "rev-vdW-DF2": [8.7, 10.8, 12.1], "optB88-vdW": [6.3, 8.9, 10.5], "HSE06-D3(BJ)": [7.6, 9.9, 11.4], "ωB97M-V": [7.9, 10.2, 11.6], "spread": [2.4, 1.9, 1.6]}}}, "fastest_reaction_by_r²SCAN+rVV10_at_400_C": {"equation": "OH* + Hacac → acac* + H₂O", "doubts": ["Some of these results are doubtful; see the notes after them."], "sort": "condensation of its O–H with the face's O–H group", "lengths_at_its_top_Å": {"O–H, parting": 1.37, "Si–O, parting": 1.82, "H–O, forming": 1.07, "Si–O, forming": 1.77}, "barrier_eV": {"r²SCAN+rVV10": 1.35, "rev-vdW-DF2": 1.36, "optB88-vdW": 1.5, "HSE06-D3(BJ)": 1.45, "ωB97M-V": 1.43, "spread": "0.15 eV (11%)"}, "top_eV": {"r²SCAN+rVV10": 0.2, "rev-vdW-DF2": 0.3, "optB88-vdW": 0.18, "HSE06-D3(BJ)": 0.27, "ωB97M-V": 0.28, "spread": "0.12 eV (60%)"}, "desorption_barrier_of_the_by_product_eV": {"r²SCAN+rVV10": 0.53, "rev-vdW-DF2": 0.36, "optB88-vdW": 0.45, "HSE06-D3(BJ)": 0.33, "ωB97M-V": 0.49, "spread": "0.20 eV (38%)"}, "vibrations": "calculated", "log10_prefactor_per_second_at_400_C": 11.8, "notes_on_the_results": {"doubts": ["A stretch of its way has no located saddle, and a higher one may lie there."]}}, "log10_rate_of_the_fastest_reaction_per_site_per_second": {"r²SCAN+rVV10": [-3.6, -3.0, -2.6], "rev-vdW-DF2": [-4.6, -3.8, -3.2], "optB88-vdW": [-3.5, -2.9, -2.5], "HSE06-D3(BJ)": [-4.2, -3.5, -3.0], "ωB97M-V": [-4.0, -3.6, -3.1], "spread": [1.1, 0.9, 0.7]}, "other_reactions": [{"equation": "Hacac → acac* + H*, by O–H scission, opening one of the face's Si–O bonds", "r²SCAN+rVV10": {"top_eV": 0.27}, "notes_on_the_results": {"doubts": ["At 400 °C its product mostly falls back."]}}]}}, "inhibitor_layers": {"Cu(111)": {"form": "a layer of C₅H₇O₂ from Hacac, held by O–Cu bonds (Hacac → C₅H₇O₂* + ½ H₂)", "molecules_in_the_cell": 4, "molecules_per_nm2": 2.7, "height_Å": 4.5, "bonds_to_the_face": {"O–Cu": {"for_each_molecule": 3.8, "mean_Å": 2.13}}, "share_of_the_face_hidden_from_above": 0.86, "widest_opening_from_above_Å": 1.4, "widest_opening_with_one_missing_Å": 4.9, "energy_of_adding_the_first_eV": {"r²SCAN+rVV10": -0.77, "rev-vdW-DF2": -0.24, "optB88-vdW": -0.4, "spread": "0.53 eV (69%)"}, "loss_by_H₂": {"equation": "C₅H₇O₂* + H₂ → Hacac + H*", "top_eV": {"r²SCAN+rVV10": 0.47, "rev-vdW-DF2": 0.52, "optB88-vdW": 0.58, "spread": "0.11 eV (23%)"}, "reaction_energy_with_the_by_product_in_the_gas_eV": {"r²SCAN+rVV10": 0.6, "rev-vdW-DF2": 0.32, "optB88-vdW": 0.67, "spread": "0.35 eV (58%)"}, "vibrations": "calculated", "log10_rate_per_molecule_per_second": {"r²SCAN+rVV10": [-1.0, 0.0, 0.7], "rev-vdW-DF2": [-1.5, -0.3, 0.4], "optB88-vdW": [-2.1, -0.8, 0.0], "spread": [1.1, 0.8, 0.7]}, "notes_on_the_results": {"doubts": ["This is of H₂'s binding. No bound state of the whole molecule was found."]}}}, "SiO₂": {"doubts": ["Some of these results are doubtful; see the notes after them."], "molecules_in_the_cell": 1, "molecules_per_nm2": 0.7, "height_Å": 4.3, "bonds_to_the_face": {"O–Si": {"for_each_molecule": 2.0, "mean_Å": 1.82}}, "hydrogen_bonds": {"the face's O–H to its O": {"for_each_molecule": 1.0, "mean_Å": 1.97}}, "share_of_the_face_hidden_from_above": 0.24, "widest_opening_from_above_Å": 8.0, "face's_protons_left_in_the_cell": {"O–H": 7}, "energy_of_adding_the_first_eV": {"r²SCAN+rVV10": -1.19, "rev-vdW-DF2": -1.0, "optB88-vdW": -1.19, "HSE06-D3(BJ)": -1.16, "ωB97M-V": -1.25, "spread": "0.25 eV (21%)"}, "notes_on_the_results": {"doubts": ["By r²SCAN+rVV10 this form wouldn't be taken up in 100 s at 100 Pa and then stay for a second, between 100 and 300 °C, so the layer may not form.", "The layer that we call full hides 24% of the face, not counting the face's own groups, and has an opening 8.0 Å wide. One more molecule can be added, and only our criterion on its energy stops the layer there."]}}}, "precursor_on_a_full_layer": {"Cu(111)": {"note": "These take the layer as given, though r²SCAN+rVV10 doesn't show it to stay at 550 °C.", "cell": "1.48 nm², with 164 atoms in the slab and its layer, 2×2 k-points and a cutoff of 540 eV", "doubts": ["Some of these results are doubtful; see the notes after them."], "whole_molecule": {"held_by": "bonding of its Mo to the face's Cu and bonding of its Cl to the face's Cu", "shortest_distances_Å": {"its Cl to the face's Cu": 2.4, "its Mo to the face's Cu": 2.72}, "height_of_its_Mo_above_the_undisturbed_layer's_highest_heavy_atom_Å": -1.3, "bader_charge_of_the_bound_molecule_e": -1.53, "binding_energy_eV": {"r²SCAN+rVV10": -4.28, "rev-vdW-DF2": -2.92, "optB88-vdW": -3.1, "spread": "1.36 eV (32%)"}, "vibrations": "estimated", "desorption": {"log10_prefactor_per_second_at_400_C": 17.7, "log10_rate_constant_per_second": {"r²SCAN+rVV10": [-22.8, -13.8, -8.0], "rev-vdW-DF2": [-9.7, -3.6, 0.3], "optB88-vdW": [-11.5, -5.0, -0.8], "spread": [13.1, 10.2, 8.3]}}}, "reactions": "No further reaction was searched, since in the learned potential the precursor reacts freely with the face itself. The products of scission of its Mo–Cl bond didn't keep their bonds as DFT relaxed them.", "notes_on_the_results": {"doubts": ["The search moved inhibitors by up to 4.5 Å across the face, and the energies include that. No barrier to those moves was calculated, so the layer may block more than this shows."]}}, "SiO₂": "It wasn't calculated, since this layer isn't shown to stay at any of these temperatures, by any of the methods."}, "precursor_on_a_layer_with_one_molecule_missing": {"Cu(111)": {"note": "These take the layer as given, though r²SCAN+rVV10 doesn't show it to stay at 550 °C.", "cell": "1.48 nm², with 150 atoms in the slab and its layer, 2×2 k-points and a cutoff of 540 eV", "not_searched": ["No further reaction was searched, since in the learned potential the precursor reacts freely with the face itself."], "whole_molecule": {"held_by": "bonding of its Mo to the face's Cu and bonding of its Cl to the face's Cu", "shortest_distances_Å": {"its Cl to the face's Cu": 2.36, "its Mo to the face's Cu": 2.59}, "height_of_its_Mo_above_the_undisturbed_layer's_highest_heavy_atom_Å": -1.2, "bader_charge_of_the_bound_molecule_e": -1.46, "binding_energy_eV": {"r²SCAN+rVV10": -4.31, "rev-vdW-DF2": -3.03, "optB88-vdW": -3.2, "spread": "1.28 eV (30%)"}, "vibrations": "estimated", "desorption": {"log10_prefactor_per_second_at_400_C": 17.7, "log10_rate_constant_per_second": {"r²SCAN+rVV10": [-23.0, -13.9, -8.2], "rev-vdW-DF2": [-10.8, -4.4, -0.4], "optB88-vdW": [-12.4, -5.7, -1.4], "spread": [12.2, 9.5, 7.8]}}}, "fastest_reaction_by_r²SCAN+rVV10_at_400_C": {"equation": "MoCl₅ → MoCl₄* + Cl*", "doubts": ["Some of these results are doubtful; see the notes after them."], "sort": "scission of its Mo–Cl bond", "lengths_at_its_top_Å": {"Mo–Cl, parting": 3.57}, "barrier_eV": {"r²SCAN+rVV10": 0.32, "rev-vdW-DF2": 0.3, "optB88-vdW": 0.32, "spread": "0.02 eV (6%)"}, "top_eV": {"r²SCAN+rVV10": -3.98, "rev-vdW-DF2": -2.73, "optB88-vdW": -2.88, "spread": "1.25 eV (31%)"}, "reaction_energy_eV": {"r²SCAN+rVV10": -4.26, "rev-vdW-DF2": -3.05, "optB88-vdW": -3.2, "spread": "1.21 eV (28%)"}, "vibrations": "from the clean face and estimated", "log10_prefactor_per_second_at_400_C": 13.2, "notes_on_the_results": {"doubts": ["By r²SCAN+rVV10 at 400 °C its product mostly falls back, so its rate rests on the assumed further step, and would be higher if that is quicker, as when its parts move apart on the metal or one of them desorbs.", "Its saddle wasn't followed down to the reactants and the products."]}}, "log10_rate_of_the_fastest_reaction_per_site_per_second": {"r²SCAN+rVV10": [-0.6, -0.4, -0.2], "rev-vdW-DF2": [0.0, 0.1, 0.2], "optB88-vdW": [-0.1, 0.0, 0.1], "spread": [0.6, 0.5, 0.4]}}, "SiO₂": "It wasn't calculated, since this layer isn't shown to stay at any of these temperatures, by any of the methods."}, "comparison": {"about": "These are calculated steps on ideal slabs, and no forecast of whether or where a film grows, even where the methods agree. A rule that we built on such steps called 22 of 50 published cases of selective deposition rightly (44%), where always saying “no selectivity” gets 25. What follows comes from the same states as the rates above. The precursor's uptake is how often an empty site gains it for at least a second. Where the bound molecule stays that long, every collision is assumed to count, less any that a calculated saddle before that state turns back. Otherwise it's the collisions times the chance of its likeliest reaction that leaves its central atom there. It has a range where a product can fall back or carry that atom off, or where the whole molecule, if it ignored its neighbours, would fill most sites but leaves within a second, as the further step that uses that state up takes a second or no time. Where r²SCAN+rVV10 has a by-product leave within that second, its calculated exit is the further step, and gives no range. By our own criterion the inhibitor stays where a lone molecule takes the layer's form within 100 s at 100 Pa, and then can't return to the gas within a second. A form that loses an H to a metal, or an acidic one to a bare metallic nitride's N or a metal's adsorbed O (whose hop to the metal is assumed), stays instead unless it's over 0.2 eV uphill in free energy, with that H adsorbed or gone as H₂ at 0.1 Pa, and always where we lack the H's energy. The layer is then taken to be complete, unless heat removes one of its molecules, or takes one over the top of a scission on a metal (other than a β hydrogen's), within a second, which may only thin it, and the precursor then has no rate. Nor has it where a form that wouldn't last crosses such a top, or loses one of two fragments other than H, sooner than it returns to the gas. Otherwise, where no form stays the surface is taken to be clean, though a few molecules may still break there, and where only another form does, whose layer wasn't calculated, the precursor has no rate. A layer is full by our own cut-off on what a further molecule gains, and a missing molecule's site is as it was before the inhibitor came. Further bonds, cross-links and reactions of a molecule's leftover ligands are left out, and only a few sorts of loss were searched. A form that has given off a by-product is assumed not to return, though on a hydroxylated oxide it might, by taking a neighbouring OH's proton.", "the_inhibitor's_fate": {"Cu(111)": {"note": "These leave out its decomposition, which has no calculated rate.", "r²SCAN+rVV10": ["stays unless it decomposes", "stays unless it decomposes", "has no known fate (its layer's energies and a lone molecule's disagree)"], "rev-vdW-DF2": ["doesn't stay", "doesn't stay", "doesn't stay"], "optB88-vdW": ["stays only if its by-product can't return", "doesn't stay", "doesn't stay"]}, "SiO₂": {"r²SCAN+rVV10": ["doesn't stay", "doesn't stay", "doesn't stay"], "rev-vdW-DF2": ["doesn't stay", "doesn't stay", "doesn't stay"], "optB88-vdW": ["doesn't stay", "doesn't stay", "doesn't stay"], "HSE06-D3(BJ)": ["doesn't stay", "doesn't stay", "doesn't stay"], "ωB97M-V": ["reacts too slowly to stay", "doesn't stay", "doesn't stay"]}}, "log10_of_the_precursor's_uptake_on_Cu(111)_over_that_on_SiO₂": {"without the inhibitor": {"r²SCAN+rVV10": [1.0, 1.8, 2.2], "rev-vdW-DF2": [2.0, 2.5, 1.9], "optB88-vdW": [0.0, 0.4, 0.3], "spread": [2.0, 2.1, 1.9]}}, "at_400_C": {"the inhibitor": "By r²SCAN+rVV10, on Cu(111) the inhibitor stays unless it decomposes, and on SiO₂ it doesn't stay. On Cu(111) the layer's form lasts only if the H that it loses is carried off. On Cu(111) H₂ removes a better-held molecule of the layer in about 10^0 s (C₅H₇O₂* + H₂ → Hacac + H*, +0.6 eV). What that leaves can differ from the calculated gap. On Cu(111) no rate is given for the layer's loss by heat. On SiO₂ the inhibitor would react in about 10^3.0 s, so a longer dose or a slightly lower barrier would leave some of it. By rev-vdW-DF2 and optB88-vdW, on Cu(111) it doesn't stay.", "without the inhibitor": "By r²SCAN+rVV10, on Cu(111) the precursor binds by 3.8 eV and stays, and is assumed to be taken up at every collision, which is an upper limit, as any barrier on its way in is left out. On SiO₂ the precursor is taken up by reacting (O–H* + MoCl₅ → O–MoCl₄* + HCl), at about 10^2 s⁻¹. On SiO₂ that reaction may have an easier way than the one that is given, so the rate may be too low. Its calculated uptake is at least tenfold faster on Cu(111) by r²SCAN+rVV10 and rev-vdW-DF2, but within tenfold on the two by optB88-vdW. It's over 1 s⁻¹ on both by all 3 methods."}}, "run_times": {"about": "Measured hours of all the calculations that this pair draws on, most of which other records share. A card is a GPU.", "programs": ["dft", "dft", "PET-MAD-S 1.6.0", "simple-dftd3 1.7"], "r²SCAN+rVV10": {"core_hours": 1496.9}, "rev-vdW-DF2": {"core_hours": 111.76}, "optB88-vdW": {"core_hours": 117.06}, "HSE06-D3(BJ)": {"core_hours": 1.52, "card_hours": 0.11}, "ωB97M-V": {"core_hours": 0.38, "card_hours": 0.12}, "searches, and other runs": {"core_hours": 442.3, "card_hours": 0.21}}}